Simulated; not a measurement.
{"formula": "Ba2Ag5Ga5", "space_group": "Amm2", "property": "optical response and colour of a metal", "method": {"name": "r²SCAN", "program": "dft", "known_error": "In our tests on 21 metals, its reflectance near 633 nm missed the measured one by 4 percentage points in the median, but by 19 to 28 in copper, TiN and AuAl₂, and in an earlier test by 38 in VN."}, "notes": ["The spectrum is that of independent particles, without local fields or spin–orbit coupling. The free electrons' damping isn't calculated, but taken as 0.1 eV. The transitions between bands are smeared by 0.1 eV, and their lifetimes, which would smooth peaks and dips, are left out.", "A reflectance is a flat surface's at normal incidence, and the colour is that of its mirror reflection in daylight. They and ε are means over polarisations. The film is free-standing and has that mean ε, and the sunlight is AM1.5G. The sphere is far smaller than the wavelength, and a value for a range is a mean over photon energy.", "r²SCAN puts the filled d bands of Ag too high, so any transitions from them begin too low, in a true metal by some tenths of an eV.", "The lowest plasmon is taken as the first energy at which ε₁ rises through zero with an ε₂ under 2, or under 5 if that zero is sharp. The strongest peak of energy loss can lie far higher. Over 8 eV ε₁ often grazes zero, so the plasmon can be many eV wide, and another zero could have counted. Its energy hasn't been tested against measurement."], "structure": {"cell": {"a": 5.535, "b": 10.887, "c": 8.775}, "sites": [["Ba", "2a", 0, 0, 0], ["Ba", "2b", 0.5, 0, 0.3541], ["Ag", "2a", 0, 0, 0.6065], ["Ag", "4d", 0, 0.1972, 0.3912], ["Ag", "4e", 0.5, 0.1889, 0.9467], ["Ga", "2b", 0.5, 0, 0.7527], ["Ga", "8f", 0.2503, 0.2064, 0.6663]], "relaxed_in": "r²SCAN", "starting_structure": "a calculated one, made by putting other elements into a structure from the Materials Project or the Crystallography Open Database and relaxing it with the learned potential PET-OMat"}, "values": {"unscreened_plasma_energy_of_free_electrons_eV": 3.03, "least_unscreened_plasma_energy_over_polarisations_eV": 2.77, "polarisation_of_plasmon_and_onset": "along a", "lowest_plasmon_eV": 10.42, "interband_onset_eV": null, "reflectance_percent": {"450 nm": 58, "550 nm": 59, "633 nm": 61, "650 nm": 61}, "permittivity_at_633_nm": {"ε1": -7.2, "ε2": 23}, "interband_ε2": {"0.5 eV": 61, "0.75 eV": 53, "1 eV": 35, "1.25 eV": 35, "1.5 eV": 28, "2 eV": 22, "3 eV": 13, "5 eV": 4.5}, "plasmonic_quality_−ε1/ε2_at_633_nm": 0.31, "colour_CIELAB": {"L*": 81, "a*": 2, "b*": 1, "C*": 3}, "sunlight_absorbed_by_an_opaque_piece_percent": 39, "daylight_through_a_10_nm_film_percent": 23, "width_of_hyperbolic_range_eV": 0.0, "absorption_of_a_small_sphere_in_water_um2_per_um3": {"400 to 700 nm": 15, "700 to 1350 nm": 4.7}, "mean_interband_ε2_from_800_to_2500_nm": 41}, "ground_state": {"method": "r²SCAN", "program": "dft", "energy_above_hull_meV_per_atom": 31, "magnetic_order": "none"}, "notes_on_the_results": {"notes": ["The free electrons' plasma energy is 3.03 eV (3.4 along a, 2.9 along b and 2.8 along c). The plasmon is given for light polarised along a, where the crystal conducts best. That polarisation's ε₁ first rises through zero at 0.88 eV, but with an ε₂ of 49 that is too damped to count as a plasmon. The lowest zero that is sharp, or has little loss, is the plasmon at 10.42 eV.", "For light polarised along a, the ε₂ of the transitions between bands is already over 1 at 0.3 eV, the lowest energy that is looked at, so no onset is given. A clear window, in which it stays under 1 just above the plasmon, is looked for only where the plasmon lies under 5 eV.", "At 633 nm, by axis, ε is −19 + 30i along a, 1.9 + 23i along b and −4.7 + 17i along c. Depending on the polarisation, it reflects 73% along a, 55% along b and 57% along c, a contrast of 18 points.", "The absorption of a small sphere of it in water has no strong, clear peak between 0.5 and 5 eV, but rises to 118 μm² per μm³ by 5 eV. The sphere's plasmon needs ε₁ near −3.5 and a small ε₂.", "From 1.23 eV to 2.07 eV, ε₁ is negative for one polarisation and positive for another, and that is the widest of several such stretches. But to count as hyperbolic it has to be larger in size than ε₂ in both, and no such range is 0.05 eV wide. Within that stretch it comes nearest at 1.61 eV, where ε is −3.3 + 36i along a, 6.1 + 20i along b and −6.6 + 22i along c."]}, "run_times": {"this_property": ["r²SCAN single point with independent-particle optics (12 atoms, 240 k-points, 120-point k-mesh for the optics, 177 bands, k·p interpolation between the k-points): 2.4 min on 4 vCPUs (Intel Xeon)."]}}